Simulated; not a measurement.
{"formula": "SrPt2Zn5", "space_group": "Immm", "property": "orbital make-up of the electronic states", "method": {"name": "r²SCAN, with Löwdin's projections of the states", "program": "our DFT code", "known_error": "In our tests on 61 crystals, our DFT code and VASP agreed within 0.05 eV on a centre and 1 point on a share nine times in ten, but another choice of orbitals often changes a share by 10 to 60% of itself, and typically moves a centre by 0.1 eV, or by 0.3 for an early metal's d and 0.7 for a metal's p."}, "notes": ["Our DFT code projects the states on free atoms' orbitals, made orthogonal by Löwdin's method, and our own script averages over energy, so counts and shares are approximate.", "A shell's centre is the mean energy of the middle 80% of its filled states, over all its element's atoms, and its marks are the means around their 10% and 90% points. Its count includes its share of the bonds, so a formally empty shell has one too.", "In our tests against measurement (in arXiv:1505.05245 and arXiv:2007.11150), r²SCAN put the d states of Zn and Cd 1.6 to 3.2 eV too high.", "Energies are from the Fermi level, and states are counted down to −12 eV, or −17 for Zn 3d. A shell may have gaps between its marks, so its centre is a mean and needn't be a level. Weight in a distant band can pull a mark far out, and the centre too.", "Densities of states are of both spins, and are converged to about 5%, except beside narrow peaks and in dips. Those at the Fermi level are averaged over about 0.1 eV, so beside a steep edge they take in its tail.", "The empty d shell of Sr is projected on for the shares, and not for the counts.", "The d shell of Sr is wide enough to take in part of the neighbours' states, so its weight at the Fermi level can be too high.", "These states are calculated without spin–orbit coupling, which would split Pt 5d."], "caution": "Some of these results are doubtful; see the notes after them.", "structure": {"cell": {"a": 4.068, "b": 7.349, "c": 9.974}, "sites": [["Sr", "2a", 0, 0, 0], ["Pt", "4j", 0.5, 0, 0.2534], ["Zn", "2d", 0.5, 0, 0.5], ["Zn", "8l", 0, 0.1841, 0.3461]], "relaxed_in": "r²SCAN", "starting_structure": "a calculated one from the Alexandria database"}, "values": {"filled_shells": {"Pt 5d": {"electrons_per_atom": 9.4, "centre_eV": -3.41, "lower_mark_eV": -5.5, "upper_mark_eV": -2.1}, "Zn 3d": {"electrons_per_atom": 10.0, "centre_eV": -7.36, "lower_mark_eV": -7.8, "upper_mark_eV": -6.8}}, "states_at_the_fermi_level_per_eV_per_atom": 0.42, "mean_states_per_eV_per_atom_in_ranges_from_the_fermi_level": {"−1.5 to 0 eV": 0.33, "−0.3 to 0 eV": 0.4, "0 to 0.3 eV": 0.41, "0 to 1.5 eV": 0.39}, "shares_at_the_fermi_level_percent": {"Sr 4d": 23, "Pt 5d": 12, "Zn 3d": 1, "the rest": 64}, "states_at_the_fermi_level_per_eV_per_atom_of_its_element": {"Sr 4d": 0.76, "Pt 5d": 0.21, "Zn 3d": 0.008}}, "ground_state": {"method": "r²SCAN", "program": "our DFT code", "energy_above_hull_meV_per_atom": 68, "magnetic_order": "none"}, "notes_on_the_results": {"notes": ["Within 1.5 eV of the Fermi level the density of states, per eV and atom and averaged over about 0.1 eV, is highest (0.42) at +0.05 eV. Within 1.5 eV of the Fermi level it is lowest (0.28) at −0.60 eV.", "The rest of the states lies in shells that aren't named, such as most elements' outer s, or in no orbital, as between the atoms. At the Fermi level it is so large that the named shells are a poor description. Most metals' empty p shells aren't projected on, so their neighbours' counts and shares take in part of that weight."]}, "run_times": {"this_property": ["Our DFT code, r²SCAN single point with density of states, 2 runs (8 atoms, 10×10×10 k-mesh, 18×18×18 k-mesh for the density of states): 40 to 49 s each on 16 vCPUs (AMD EPYC).", "Of these, the runs added for the analysis of the shells (methods run: r²SCAN) used 13 vCPU-minutes.", "Of these, the runs added for the analysis of the Fermi level (methods run: r²SCAN) used 11 vCPU-minutes.", "A calculation may also rest on runs that weren't added for it."]}}